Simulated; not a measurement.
{"material": "amorphous B₇₄H₂₆ at 1.278 g/cm³", "family": "covalent amorphous films", "design": {"base": "B", "second": "H", "second_percent": 26, "third": null, "third_percent": 0, "fourth": null, "fourth_percent": 0, "packing": 60}, "method": "VASP, version 6.6.1. Learned potentials (NEP89, and with Si also a NEP fitted to PBEsol) cool six melts of 100 to 155 atoms at the design's density, with springs that keep H₂, N₂ and O₂ from forming, and with Si also keep O from bonding to C or H. Each melt is cooled at four rates, and PET-MAD anneals the lowest in energy of those with no crystallites or stacked layers, so a design can end amorphous only because it was cooled faster. r²SCAN+rVV10 (PAW, one k-point) relaxes each glass's atoms at 0 K, and gives its stresses under strains of 1.5%, in which the potential proposes how the ions follow. Directions in which it slides are pinned, which can raise a modulus and lower κ, and a cell over 1.6 times as stiff as the median is left out. On four cells, r²SCAN gives the spectrum of independent electrons, whose empty bands are raised by HSE06's shift, and a finite field gives ε∞ and the Born charges, for κ. Where those miss their sum rule by over 0.015 e an atom the field is run again, and one that stays over 0.1 is left out. The index is from that ε∞, with the spectrum's dispersion. A cell has no ε∞ where its r²SCAN gap at the field's one k-point is under 0.25 eV, or where ε∞ differs by over 1.4 times between axes, is over 20, or lies far above its own spectrum's sum. Each cell's numbers of atoms are rounded so that it has an even number of electrons. The random starts are fixed, so a design always gives the same cells, and designs a point or two apart often share some.", "check_against_measurements": {"summary": "Against measurements on deposited films, at their measured densities, this method's mean error, and its root-mean-square error in a change, were: Young's modulus 15% high and 31% (9 cases, and 4 with no value); index 31% high and 76% (10 cases, and 7 with no value); dielectric constant κ 4% low and 23% (13 cases, and 1 with no value). Over amorphous materials of all sorts, they were 1% high and 2% for 50 bond lengths, and 1% high and 13% for 53 coordination numbers. The index did no better than predicting no change. No formation energy or thermal conductivity was compared.", "properties": {"Young's modulus": {"bar": "missed, with an error in a change of 31%, against a bar of 22% and 143% for predicting no change", "least_change_taken_as_resolved": "37%"}, "dielectric constant κ": {"bar": "missed, with an error in a change of 23%, against a bar of 15% and 40% for predicting no change", "least_change_taken_as_resolved": "27%"}, "mean bond length": {"bar": "missed, with an error in a change of 2.7% among films, against a bar of 2% and 22% for predicting no change", "least_change_taken_as_resolved": "4%"}, "mean coordination number": {"bar": "missed, with an error in a change of 13% (15% among films), against a bar of 10% and 69% for predicting no change", "least_change_taken_as_resolved": "17%"}}, "failed": {"refractive index": "an error in a change of 76%, against a bar of 3.5% and 18% for predicting no change"}}, "no_result": "Too few cells gave a relaxed glass. At this density 3 of the 6 melts ended with a large hole, or with no network that runs through the cell in all three directions, and are left out. Cell 1 gave no response to a field. Its ε∞ was very uneven or far too large, as a level in the gap can make it, and is left out. Cell 4 gave no ions' response. The learned potential, which proposes the ions' moves, kept sliding into other minima. Cell 5 gave no relaxation. The relaxation stalled.", "run_times": ["melt and quenches on learned NEPs in LAMMPS, and an anneal on PET-MAD-S 1.6, 6 runs (120 to 122 atoms): 3,200 to 6,126 s each on 4 vCPUs (AMD EPYC, Intel Xeon).", "r²SCAN+rVV10 relaxation in VASP, 3 runs (120 to 122 atoms): 766 to 1,469 s each on 16 vCPUs (AMD EPYC, Intel Xeon).", "r²SCAN response to a field in VASP, 2 runs (122 atoms): 416 to 1,085 s each on 16 vCPUs (AMD EPYC, Intel Xeon).", "r²SCAN response to a field in VASP (again, by damped steps, as the Born charges had missed their sum rule), 2 runs (122 atoms): 1,452 to 1,607 s each on 16 vCPUs (Intel Xeon).", "r²SCAN+rVV10 force constants in VASP (122 atoms): 1,144 s on 16 vCPUs (Intel Xeon).", "r²SCAN+rVV10 elastic constants in VASP, 2 runs (122 atoms): 977 to 1,575 s each on 16 vCPUs (AMD EPYC).", "HSE06 levels in VASP, 2 runs (122 atoms): 62 to 73 s each on 16 vCPUs (AMD EPYC).", "r²SCAN optical spectrum in VASP, 2 runs (122 atoms): 201 to 274 s each on 16 vCPUs (AMD EPYC, Intel Xeon).", "r²SCAN+rVV10 force constants in VASP, with no result: 345 s on 16 vCPUs (AMD EPYC)."]}